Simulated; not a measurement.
{"formula": "C4H8O2", "space_group": "P-1", "property": "band gap", "method": {"name": "HSE06, without phonons or spin–orbit coupling, but for the values that name the coupling", "program": "dft", "known_error": "In our tests on crystals of molecules or rare-gas atoms, HSE06's gap was 2 to 4.6 eV narrower than our G₀W₀'s and 3.8 narrower than one measured band gap, though 0.3 above one edge of absorption."}, "notes": ["HSE06's band edges were sought on its k-mesh, at points where the ground state's bands lie at or near their edges, and where its own levels pointed to a narrower gap. So a place that symmetry doesn't fix is usually taken from those bands, and is only rough.", "Coordinates of k are in the reciprocal axes of the conventional cell."], "caution": "The crystal's structure or ground state is in some doubt; see the notes after the results.", "structure": {"cell": {"a": 5.742, "b": 6.46, "c": 12.545, "alpha": 87.92, "beta": 89.24, "gamma": 83.66}, "sites": [["C", "2i", 0.0597, 0.217, 0.2345], ["C", "2i", 0.0758, 0.27, 0.61], ["C", "2i", 0.0899, 0.2118, 0.1144], ["C", "2i", 0.1927, 0.762, 0.7311], ["C", "2i", 0.3541, 0.2491, 0.7489], ["C", "2i", 0.3849, 0.2381, 0.8675], ["C", "2i", 0.3842, 0.6925, 0.0978], ["C", "2i", 0.4537, 0.7437, 0.5843], ["H", "2i", 0.0142, 0.3578, 0.076], ["H", "2i", 0.0035, 0.0863, 0.0818], ["H", "2i", 0.1139, 0.7197, 0.3937], ["H", "2i", 0.1409, 0.4064, 0.5715], ["H", "2i", 0.142, 0.3459, 0.2668], ["H", "2i", 0.1467, 0.0751, 0.2733], ["H", "2i", 0.1548, 0.129, 0.5729], ["H", "2i", 0.2757, 0.1883, 0.094], ["H", "2i", 0.2346, 0.3286, 0.9038], ["H", "2i", 0.2365, 0.778, 0.1382], ["H", "2i", 0.363, 0.7174, 0.0118], ["H", "2i", 0.372, 0.0748, 0.8918], ["H", "2i", 0.3805, 0.5272, 0.1173], ["H", "2i", 0.4411, 0.7449, 0.498], ["H", "2i", 0.4481, 0.4, 0.3855], ["H", "2i", 0.4638, 0.1224, 0.3903], ["O", "2i", 0.1269, 0.2627, 0.7225], ["O", "2i", 0.2156, 0.7563, 0.6243], ["O", "2i", 0.3597, 0.7525, 0.7899], ["O", "2i", 0.5111, 0.2428, 0.6829]], "relaxed_in": "r²SCAN+rVV10", "starting_structure": "a measured one from the Crystallography Open Database"}, "values": {"band_gap_eV": 7.02, "gap_type": "indirect, but nearly direct", "valence_top_at": "zone-boundary point k = (0, 0.5, 0)", "conduction_bottom_at": "near k = (0.26, −0.3, 0.37)", "least_direct_gap_eV": 7.04, "least_direct_gap_at": "zone-boundary point k = (0, 0.5, 0)", "band_gap_with_spin_orbit_eV": 7.02}, "ground_state": {"method": "r²SCAN+rVV10", "program": "dft", "energy_above_hull_meV_per_atom": 131, "band_gap_eV": 5.64, "magnetic_order": "none"}, "notes_on_the_results": {"notes": ["Spin–orbit coupling doesn't change the gap in r²SCAN on this structure, and so is taken not to change HSE06's.", "The remaining notes are on the crystal's structure and ground state.", "Its volume ends 10% smaller than in the measured structure from which it began. The calculation leaves out thermal and zero-point expansion.", "Learned potentials relaxed some other structures of this formula and put them higher, and DFT didn't calculate them, so one may still be lower."]}, "run_times": {"this_property": ["HSE06 single point with band energies (56 atoms, 18 k-points, bands at 7 k-points): 19 s on 16 vCPUs (AMD EPYC).", "r²SCAN single point, 2 runs (56 atoms): 5 s (24 k-points) and 26 s (96 k-points) on 16 vCPUs.", "r²SCAN single point with band energies, 3 runs (56 atoms, 24 k-points): from 6 s (bands at 15 k-points) to 16 s (bands at 38 k-points) on 16 vCPUs, summing to 33 s.", "r²SCAN+SOC single point with band energies (56 atoms, 24 k-points, with a search for the band edges over many further k-points): 38 s on 16 vCPUs (Intel Xeon).", "Together these used 32 vCPU-minutes.", "Of these, the runs added for a study of the band edges with spin–orbit coupling (methods run: r²SCAN, r²SCAN+SOC) used 27 vCPU-minutes.", "A calculation may also rest on runs that weren't added for it."]}}